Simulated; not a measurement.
{"formula": "CsNpVBr6", "space_group": "P312", "property": "relaxed structure and formation energy", "method": {"name": "r²SCAN+U (U = 1 eV on Np and 1 eV on V)", "program": "dft", "known_error": "On 18 oxides and halides of Np and Pu in our tests, each left out of the fit of its elements' energies, it missed measured formation enthalpies by 0.04 eV per atom on average, but, partly against estimated enthalpies, it put some halides 0.05 to 0.27 too low."}, "notes": ["A learned potential took the relaxation's first steps, and DFT finished it. No distortion of lower symmetry was looked for, except any that an order of spins or orbitals brings, so the crystal may be unstable against one.", "The values with spin–orbit coupling rest on a further run, with no atom moved and the spins started along c. All the others leave it out.", "The hull is built from a list of measured and predicted phases of these elements, in the same method. Most of those were relaxed by a learned potential and then loosely by DFT, which in a few left the potential's cell as it was.", "The energies of the metals with a U, and of O₂, F₂ and Cl₂, each have a shift that is fitted to measured formation enthalpies.", "In our tests on halides, partly against estimated enthalpies, the method favoured trivalent Np too much, by up to 0.25 eV per atom, which bears on the energy above the hull.", "The formation energy is relative to bcc Cs, Np's fitted energy, V's fitted energy and solid Br₂.", "Our list of phases has no other structure of this formula, so none was compared.", "The moments on neptunium are the spins alone, without the orbital moment, which opposes the spin and is usually as large or larger. The real moments on neptunium, and their order, may be quite different, or they may vanish.", "Neptunium has no stable isotope, so this crystal is radioactive.", "The formation energy isn't corrected for spin–orbit coupling.", "In our tests on five chlorides and bromides, the gap in r²SCAN with a U was up to 1.5 eV too narrow.", "r²SCAN+U can choose the wrong magnetic order, or give one to a crystal that really has none."], "caution": "Some of these results are doubtful; see the notes after them.", "values": {"formation_energy_eV_per_atom": -1.721, "energy_above_hull_meV_per_atom": 50, "band_gap_eV": 2.7, "gap_is_direct": false, "least_direct_gap_eV": 2.72, "density_g_per_cm3": 4.06, "volume_Å3_per_atom": 40.87, "magnetic_order": "ferromagnetic", "kind_of_order_is_decided_in_this_method": false, "net_moment_μB_per_formula_unit": 7.0, "band_gap_with_spin_orbit_eV": 2.75, "dimensions_of_bonding": 3, "is_polar": false, "nearest_neighbours_Å": {"V–Br": 2.68, "Np–Br": 2.91, "Cs–Br": 3.64}, "neighbours": {"Cs": "6 Br at 3.64 Å [CsBr₆ octahedron, angles 76 to 107°]", "Np": "6 Br at 2.91 Å [NpBr₆ octahedron, angles 81 to 95°]", "V": "6 Br at 2.68 Å [VBr₆ octahedron, angles 88 to 95°]", "Br": "1 V at 2.68 Å, 1 Np at 2.91 Å and 1 Cs at 3.64 Å"}, "lowest_mixture_of_other_formulas": [{"formula": "CsVBr3", "space_group": "P6_3/mmc", "share_of_atoms": 0.556, "formation_energy_eV_per_atom": -1.608, "structure_is_from": "the Materials Project"}, {"formula": "NpBr3", "space_group": "P6_3/m", "share_of_atoms": 0.444, "formation_energy_eV_per_atom": -1.975, "structure_is_by_analogy": true}], "energy_above_that_mixture_meV_per_atom": 50}, "structure": {"cell": {"a": 7.151, "c": 8.306}, "sites": [["Cs", "1a", 0, 0, 0], ["Np", "1d", "1/3", "2/3", 0.5], ["V", "1f", "2/3", "1/3", 0.5], ["Br", "6l", 0.3752, 0.0245, 0.3065]], "relaxed_in": "r²SCAN+U (U = 1 eV on Np and 1 eV on V)", "before_relaxation": {"source": "a calculated one from the Alexandria database", "space_group": "P312", "cell": {"a": 7.093, "c": 8.387}, "sites": [["Cs", "1a", 0, 0, 0], ["Np", "1d", "1/3", "2/3", 0.5], ["V", "1f", "2/3", "1/3", 0.5], ["Br", "6l", 0.3763, 0.0264, 0.3087]]}}, "notes_on_the_results": {"notes": ["Through its 6 Br, Np shares edges with 3 V. Through its 6 Br, V shares edges with 3 Np. That count leaves out Cs.", "The magnetic order is undecided, since the lowest states are too close to rank with confidence.", "Occupations of the f and d shells' natural orbitals, out of 1 for each spin, with U = 1 eV on Np and 1 eV on V: Np, majority 1.00 × 4, 0.04 × 2, 0.01 and minority 0.03 × 3, 0.01 × 3, 0.00; V, majority 0.99 × 3, 0.16 × 2 and minority 0.12 × 2, 0.03 × 3. These 5f orbitals are found without spin–orbit coupling, which would mix them, so the real states are combinations of them.", "The electrons with a U may settle in several states, and this is the lowest that a search found in this cell.", "The band gap is indirect, from L to A. Both edges of the gap belong to the majority spin. The least direct gap within one spin lies at L."]}, "run_times": {"relaxation_and_ground_state": ["The learned potential PET-OMat, first guess at the structure, which DFT may not use (9 atoms): 6 s on 4 vCPUs (AMD EPYC).", "r²SCAN+U single point, 9 runs (spin-polarised): from 28 s (9 atoms, 3×3×3 k-mesh, light settings) to 85 s (9 atoms, 48 k-points) on 4 vCPUs (Intel Xeon), summing to 7.1 min.", "r²SCAN+U single point, 4 runs (18 atoms, spin-polarised, light settings): from 20 s (24 k-points) to 56 s (32 k-points) on 16 vCPUs (Intel Xeon), summing to 2.4 min.", "r²SCAN+U search for the lowest filling of the orbitals, 2 runs (9 atoms, 2×2×2 k-mesh, spin-polarised, light settings): 13 to 33 s each on 4 vCPUs (Intel Xeon).", "r²SCAN+U relaxation, 3 runs (spin-polarised): from 54 s (9 atoms, 150 k-points, 2 steps) to 1.9 min (9 atoms, 48 k-points, 9 steps) on 16 vCPUs (Intel Xeon), summing to 4.7 min.", "r²SCAN+U single point with band energies, 2 runs (9 atoms, 150 k-points, spin-polarised): 33 s (bands at 40 k-points) and 62 s (bands at 28 k-points) on 16 vCPUs (Intel Xeon).", "r²SCAN+U single point with band energies (9 atoms, 3×3×3 k-mesh, bands at 12 k-points, spin-polarised): 65 s on 4 vCPUs (Intel Xeon).", "r²SCAN+U+SOC single point with band energies (9 atoms, 3×3×3 k-mesh, bands at 12 k-points): 68 s on 16 vCPUs (Intel Xeon).", "Together these used 3.2 vCPU-hours."]}}